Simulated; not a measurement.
{"formula": "K2TiF8", "space_group": "C2/m", "property": "effective masses", "method": {"name": "r²SCAN without spin–orbit coupling or phonons, as the bare bands' conductivity masses, averaged over each edge's carriers at 300 K", "program": "The DFT code and BoltzTraP2 26.3.1"}, "notes": ["A carrier's mass is the harmonic mean over directions.", "The distance to the next band is the least at one k-point, among the states within 0.1 eV of the edge.", "Values are capped at 50 mₑ. A heavier mass is only rough, and the interpolation's noise can make it far too light.", "Coordinates of k are in the reciprocal axes of the conventional cell.", "The remaining notes are on the crystal's structure and ground state.", "The gap of a halide in r²SCAN is typically 25 to 35% too narrow, by our tests."], "caution": "Some of these results are doubtful; see the notes after them.", "structure": {"cell": {"a": 10.574, "b": 5.844, "c": 6.538, "beta": 118.84}, "sites": [["K", "4i", 0.252, 0, 0.7531], ["Ti", "2a", 0, 0, 0], ["F", "4i", 0.165, 0, 0.2988], ["F", "4i", 0.4248, 0, 0.4603], ["F", "8j", 0.0838, 0.2242, 0.9011]], "relaxed_in": "r²SCAN", "starting_structure": "a calculated one from the Alexandria database"}, "values": {"electron_mass_mₑ": 15, "electron_masses_by_direction_mₑ": {"at 8° from the normal to the bc plane": 5.0, "along b": "over 50", "at 8° from c": "over 50"}, "electron_density_of_states_mass_mₑ": 21, "effective_density_of_conduction_states_at_300_K_per_cm3": 2.3e+21, "conduction_bottom_at": "zone-boundary point k = (1, 0, −0.5)", "distance_to_the_next_conduction_band_eV": 1.75, "hole_mass_mₑ": 10, "hole_masses_by_direction_mₑ": {"along b": 7.2, "at 8° from a": 7.3, "at 8° from the normal to the ab plane": "over 50"}, "hole_density_of_states_mass_mₑ": 11, "effective_density_of_valence_states_at_300_K_per_cm3": 9.6e+20, "valence_top_at": "zone-boundary point k = (1, 0, 0)", "distance_to_the_next_valence_band_eV": 0.01}, "ground_state": {"method": "r²SCAN", "program": "dft", "energy_above_hull_meV_per_atom": 24, "magnetic_order": "none"}, "notes_on_the_results": {"notes": ["Electrons, whose edge lies at the zone-boundary point k = (1, 0, −0.5): 5.05 mₑ at 8° from the normal to the bc plane, 270 along b and 370 at 8° from c, with a harmonic mean of 14.7. Their density-of-states mass, with all bands and valleys, is 20.5 mₑ. At the edge's own wavevector, the next band lies 1.86 eV higher. Among the states within 0.1 eV of the edge, that vertical distance falls to about 1.75 eV.", "Holes, whose edge lies at the zone-boundary point k = (1, 0, 0): 7.17 mₑ along b, 7.29 at 8° from a and 62 at 8° from the normal to the ab plane, with a harmonic mean of 10.2. Their density-of-states mass, with all bands and valleys, is 11.4 mₑ. At the edge's own wavevector, the next band lies 0.06 eV lower. Among the states within 0.1 eV of the edge, that vertical distance falls to about 0.01 eV."], "on_the_method": {"known_error": "We have no test on bands as narrow as its electrons' and holes', whose masses depend strongly on the functional, and whose real carriers often hop as small polarons."}}, "run_times": {"this_property": ["r²SCAN single point with band energies (11 atoms, 48 k-points, bands at 88 k-points): 13 s on 4 vCPUs (Intel Xeon).", "r²SCAN single point with band energies, 3 runs (11 atoms, 48 k-points): from 11 s (bands at 308 k-points) to 12 s (bands at 320 k-points) on 16 vCPUs (AMD EPYC), summing to 34 s.", "BoltzTraP2, band interpolation and Boltzmann transport (11 atoms, 7 bands, 356 irreducible k-points): 7 s on 4 vCPUs (Intel Xeon).", "Together these used 10 vCPU-minutes."]}}